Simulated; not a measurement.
{"formula": "C24H22ClNO3", "space_group": "P1", "property": "electric field gradients and quadrupole couplings", "method": {"name": "r²SCAN+rVV10", "program": "dft", "known_error": "In our tests on 74 crystals, 83 quadrupole couplings of various elements lay typically 10% from the measured ones, and within 25% four times in five, though small ones can be far off."}, "notes": ["The gradients are for atoms at rest. Vzz is the tensor's principal value of largest size. A coupling is the size of eQVzz/h, for the isotope's tabulated quadrupole moment Q (Stone, IAEA, INDC(NDS)-0833, 2021). A site's number counts its element's sites in the structure's order.", "Our tests had no ²H, and no ¹⁴N in a molecule. Where water or a CH₃, NH₃ or NH₄ group turns, a measured coupling is an average, and can be far smaller.", "The remaining notes are on the crystal's structure and ground state.", "In a crystal of molecules, the gap in r²SCAN+rVV10 was typically 35 to 45% narrower than by G₀W₀ in our tests."], "caution": "Some of these results are doubtful; see the notes after them.", "structure": {"cell": {"a": 6.294, "b": 8.864, "c": 9.443, "alpha": 107.01, "beta": 104.85, "gamma": 96.55}, "sites": [["C", "1a", 0, 0, 0], ["C", "1a", 0.0115, 0.194, 0.4816], ["C", "1a", 0.0375, 0.4897, 0.3783], ["C", "1a", 0.0594, 0.3498, 0.2548], ["C", "1a", 0.0794, 0.9137, 0.1217], ["C", "1a", 0.1871, 0.7824, 0.519], ["C", "1a", 0.1908, 0.1002, 0.9834], ["C", "1a", 0.2314, 0.6274, 0.4708], ["C", "1a", 0.2246, 0.3678, 0.1886], ["C", "1a", 0.24, 0.7256, 0.938], ["C", "1a", 0.2541, 0.816, 0.0901], ["C", "1a", 0.2825, 0.2569, 0.0655], ["C", "1a", 0.3608, 0.9149, 0.6038], ["C", "1a", 0.391, 0.6276, 0.907], ["C", "1a", 0.4239, 0.8046, 0.2121], ["C", "1a", 0.4527, 0.6065, 0.515], ["C", "1a", 0.5811, 0.8932, 0.6439], ["C", "1a", 0.5593, 0.6204, 0.0314], ["C", "1a", 0.5768, 0.7068, 0.1837], ["C", "1a", 0.6261, 0.7391, 0.6014], ["C", "1a", 0.8192, 0.0909, 0.0411], ["C", "1a", 0.8344, 0.3078, 0.6675], ["C", "1a", 0.885, 0.2007, 0.21], ["C", "1a", 0.9607, 0.0948, 0.3131], ["H", "1a", 0.0154, 0.7983, 0.4849], ["H", "1a", 0.1082, 0.7296, 0.8402], ["H", "1a", 0.2857, 0.105, 0.3096], ["H", "1a", 0.268, 0.0397, 0.8979], ["H", "1a", 0.3314, 0.4866, 0.2325], ["H", "1a", 0.3259, 0.0353, 0.6342], ["H", "1a", 0.3768, 0.557, 0.7888], ["H", "1a", 0.4239, 0.3094, 0.0374], ["H", "1a", 0.4352, 0.8708, 0.3309], ["H", "1a", 0.49, 0.4873, 0.4823], ["H", "1a", 0.7176, 0.9969, 0.7069], ["H", "1a", 0.7055, 0.6952, 0.2788], ["H", "1a", 0.6684, 0.0016, 0.0194], ["H", "1a", 0.6651, 0.2906, 0.6762], ["H", "1a", 0.7965, 0.72, 0.6311], ["H", "1a", 0.7357, 0.2399, 0.2347], ["H", "1a", 0.7735, 0.1611, 0.9641], ["H", "1a", 0.8151, -0.0014, 0.2836], ["H", "1a", 0.8885, 0.4303, 0.6704], ["H", "1a", 0.9532, 0.2839, 0.7612], ["H", "1a", 0.9194, 0.9031, 0.889], ["H", "1a", 0.9285, 0.8278, 0.1067], ["O", "1a", 0.195, 0.2681, 0.5691], ["O", "1a", 0.8205, 0.1954, 0.5189], ["O", "1a", 0.8577, 0.4948, 0.4072], ["N", "1a", 0.1436, 0.0208, 0.2813], ["Cl", "1a", 0.756, 0.5026, 0.9972]], "relaxed_in": "r²SCAN+rVV10", "starting_structure": "a measured one from the Crystallography Open Database"}, "values": {"sites": {"C1": {"Vzz_1e21_V_per_m2": -0.56, "asymmetry": 0.75}, "C2": {"Vzz_1e21_V_per_m2": -3.63, "asymmetry": 0.96}, "C3": {"Vzz_1e21_V_per_m2": 4.54, "asymmetry": 0.15}, "C4": {"Vzz_1e21_V_per_m2": 2.05, "asymmetry": 0.61}, "C5": {"Vzz_1e21_V_per_m2": 1.76, "asymmetry": 0.77}, "C6": {"Vzz_1e21_V_per_m2": 3.12, "asymmetry": 0.15}, "C7": {"Vzz_1e21_V_per_m2": 3.27, "asymmetry": 0.3}, "C8": {"Vzz_1e21_V_per_m2": 2.47, "asymmetry": 0.4}, "C9": {"Vzz_1e21_V_per_m2": 3.62, "asymmetry": 0.22}, "C10": {"Vzz_1e21_V_per_m2": 2.68, "asymmetry": 0.13}, "C11": {"Vzz_1e21_V_per_m2": 2.72, "asymmetry": 0.35}, "C12": {"Vzz_1e21_V_per_m2": 2.61, "asymmetry": 0.45}, "C13": {"Vzz_1e21_V_per_m2": 3.04, "asymmetry": 0.05}, "C14": {"Vzz_1e21_V_per_m2": 2.74, "asymmetry": 0.25}, "C15": {"Vzz_1e21_V_per_m2": 3.02, "asymmetry": 0.14}, "C16": {"Vzz_1e21_V_per_m2": 3.33, "asymmetry": 0.12}, "C17": {"Vzz_1e21_V_per_m2": 3.16, "asymmetry": 0.18}, "C18": {"Vzz_1e21_V_per_m2": -3.6, "asymmetry": 0.77}, "C19": {"Vzz_1e21_V_per_m2": 2.56, "asymmetry": 0.23}, "C20": {"Vzz_1e21_V_per_m2": 2.99, "asymmetry": 0.11}, "C21": {"Vzz_1e21_V_per_m2": -0.64, "asymmetry": 0.23}, "C22": {"Vzz_1e21_V_per_m2": 4.92, "asymmetry": 0.07}, "C23": {"Vzz_1e21_V_per_m2": -1.17, "asymmetry": 0.56}, "C24": {"Vzz_1e21_V_per_m2": 1.59, "asymmetry": 0.8}, "H1": {"Vzz_1e21_V_per_m2": 2.9, "asymmetry": 0.06, "isotope": "2H", "quadrupole_coupling_size_MHz": 0.2, "highest_NQR_line_MHz": 0.153}, "H2": {"Vzz_1e21_V_per_m2": 2.91, "asymmetry": 0.07, "isotope": "2H", "quadrupole_coupling_size_MHz": 0.201, "highest_NQR_line_MHz": 0.154}, "H3": {"Vzz_1e21_V_per_m2": 3.54, "asymmetry": 0.16, "isotope": "2H", "quadrupole_coupling_size_MHz": 0.245, "highest_NQR_line_MHz": 0.194}, "H4": {"Vzz_1e21_V_per_m2": 2.82, "asymmetry": 0.07, "isotope": "2H", "quadrupole_coupling_size_MHz": 0.195, "highest_NQR_line_MHz": 0.149}, "H5": {"Vzz_1e21_V_per_m2": 2.79, "asymmetry": 0.08, "isotope": "2H", "quadrupole_coupling_size_MHz": 0.193, "highest_NQR_line_MHz": 0.149}, "H6": {"Vzz_1e21_V_per_m2": 2.83, "asymmetry": 0.07, "isotope": "2H", "quadrupole_coupling_size_MHz": 0.196, "highest_NQR_line_MHz": 0.15}, "H7": {"Vzz_1e21_V_per_m2": 2.83, "asymmetry": 0.08, "isotope": "2H", "quadrupole_coupling_size_MHz": 0.195, "highest_NQR_line_MHz": 0.15}, "H8": {"Vzz_1e21_V_per_m2": 2.82, "asymmetry": 0.09, "isotope": "2H", "quadrupole_coupling_size_MHz": 0.195, "highest_NQR_line_MHz": 0.15}, "H9": {"Vzz_1e21_V_per_m2": 2.83, "asymmetry": 0.05, "isotope": "2H", "quadrupole_coupling_size_MHz": 0.195, "highest_NQR_line_MHz": 0.149}, "H10": {"Vzz_1e21_V_per_m2": 2.86, "asymmetry": 0.06, "isotope": "2H", "quadrupole_coupling_size_MHz": 0.198, "highest_NQR_line_MHz": 0.151}, "H11": {"Vzz_1e21_V_per_m2": 2.9, "asymmetry": 0.06, "isotope": "2H", "quadrupole_coupling_size_MHz": 0.201, "highest_NQR_line_MHz": 0.153}, "H12": {"Vzz_1e21_V_per_m2": 2.85, "asymmetry": 0.07, "isotope": "2H", "quadrupole_coupling_size_MHz": 0.197, "highest_NQR_line_MHz": 0.151}, "H13": {"Vzz_1e21_V_per_m2": 2.67, "asymmetry": 0.01, "isotope": "2H", "quadrupole_coupling_size_MHz": 0.184, "highest_NQR_line_MHz": 0.139}, "H14": {"Vzz_1e21_V_per_m2": 2.76, "asymmetry": 0.08, "isotope": "2H", "quadrupole_coupling_size_MHz": 0.191, "highest_NQR_line_MHz": 0.147}, "H15": {"Vzz_1e21_V_per_m2": 2.9, "asymmetry": 0.05, "isotope": "2H", "quadrupole_coupling_size_MHz": 0.2, "highest_NQR_line_MHz": 0.153}, "H16": {"Vzz_1e21_V_per_m2": 2.63, "asymmetry": 0.0, "isotope": "2H", "quadrupole_coupling_size_MHz": 0.182, "highest_NQR_line_MHz": 0.136}, "H17": {"Vzz_1e21_V_per_m2": 2.75, "asymmetry": 0.03, "isotope": "2H", "quadrupole_coupling_size_MHz": 0.19, "highest_NQR_line_MHz": 0.144}, "H18": {"Vzz_1e21_V_per_m2": 2.61, "asymmetry": 0.04, "isotope": "2H", "quadrupole_coupling_size_MHz": 0.18, "highest_NQR_line_MHz": 0.137}, "H19": {"Vzz_1e21_V_per_m2": 2.74, "asymmetry": 0.09, "isotope": "2H", "quadrupole_coupling_size_MHz": 0.19, "highest_NQR_line_MHz": 0.146}, "H20": {"Vzz_1e21_V_per_m2": 2.71, "asymmetry": 0.09, "isotope": "2H", "quadrupole_coupling_size_MHz": 0.187, "highest_NQR_line_MHz": 0.145}, "H21": {"Vzz_1e21_V_per_m2": 2.72, "asymmetry": 0.01, "isotope": "2H", "quadrupole_coupling_size_MHz": 0.188, "highest_NQR_line_MHz": 0.142}, "H22": {"Vzz_1e21_V_per_m2": 2.6, "asymmetry": 0.05, "isotope": "2H", "quadrupole_coupling_size_MHz": 0.18, "highest_NQR_line_MHz": 0.137}, "O1": {"Vzz_1e21_V_per_m2": -14.7, "asymmetry": 0.03, "isotope": "17O", "quadrupole_coupling_size_MHz": 9.09, "highest_NQR_line_MHz": 2.73}, "O2": {"Vzz_1e21_V_per_m2": 15.4, "asymmetry": 0.38, "isotope": "17O", "quadrupole_coupling_size_MHz": 9.56, "highest_NQR_line_MHz": 2.79}, "O3": {"Vzz_1e21_V_per_m2": -17.7, "asymmetry": 0.19, "isotope": "17O", "quadrupole_coupling_size_MHz": 11.0, "highest_NQR_line_MHz": 3.26}, "N": {"Vzz_1e21_V_per_m2": -10.7, "asymmetry": 0.12, "isotope": "14N", "quadrupole_coupling_size_MHz": 5.3, "highest_NQR_line_MHz": 4.14}, "Cl": {"Vzz_1e21_V_per_m2": 34.5, "asymmetry": 0.14, "Vzz_axis": "towards a neighbouring C", "isotope": "35Cl", "quadrupole_coupling_size_MHz": 68.1, "highest_NQR_line_MHz": 34.2}}}, "ground_state": {"method": "r²SCAN+rVV10", "program": "dft", "energy_above_hull_meV_per_atom": 228, "magnetic_order": "none"}, "notes_on_the_results": {"notes": ["By Löwdin's projections, Cl's p orbital along the axis of Vzz holds 1.28 electrons, and the two across it 1.94 each on average. These counts move charge from anions to cations, so they compare only between sites with like neighbours, and to about 0.03 electron. In our tests such counts followed large changes of a gradient, but not always those of about 10%.", "Where the asymmetry is near 1, Vzz's sign and axis say little.", "The remaining notes are on the crystal's structure and ground state.", "Its volume ends 7% smaller than in the measured structure from which it began. The calculation leaves out thermal and zero-point expansion."]}, "run_times": {"this_property": ["r²SCAN+rVV10 single point with electric field gradients (51 atoms, 96 k-points): 36 s on 16 vCPUs (AMD EPYC).", "r²SCAN+rVV10 single point (51 atoms, 96 k-points): 50 s on 16 vCPUs (AMD EPYC).", "Together these used 23 vCPU-minutes."]}}